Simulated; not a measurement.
{"formula": "Ag2Ti4O9", "space_group": "C2/m", "property": "point defect", "of": {"defect": "Co on Ti's site", "site": ["Ti", "4i", 0.3017, 0, 0.6086]}, "method": {"name": "DD-RSH-CAM supercell at one k-point, with the atoms held where r²SCAN left them after a search in PBEsol, and corrected for its size", "program": "VASP 6.6.1, with our DFT code for the band gap and the permittivities, and pydefect 0.10.1 for the correction", "known_error": "Only four levels of V to Ni in semiconductors were checked, which were 0.5 eV from measured ones on average and up to 1.2."}, "notes": ["VASP then ran DD-RSH-CAM on six of the defect's structures and on the perfect cell, with the atoms held. Those are the states that were stable in r²SCAN or might become so, and the hybrid hasn't tested any other charge. The valence-band top is the perfect cell's highest level, moved by r²SCAN's step from its k-point to the true top, and the gap of 4.2 eV is DD-RSH-CAM's by our DFT code. DD-RSH-CAM's share of exact exchange falls from 100% at short range to 19% at long range, which is the inverse of the crystal's electronic permittivity, and is half way between at 0.3 Å. Where a band edge is made of d levels whose shell isn't full, DD-RSH-CAM's gap can be far too wide: by 1 to 3 eV in the monoxides from MnO to NiO (Liu et al., 2020, J. Phys.: Condens. Matter 32, 015502). In our tests it is 0.7 eV too wide in TiO₂, whose shell is empty, and in LiCoO₂, whose cobalt has no moment, it is 6.5 eV where HSE06 gives 4.2.", "Where Co has a partly filled d or f shell, its levels are less sure, since its structures and spins are r²SCAN's, and a hybrid too can misplace such a shell.", "Only the nearest neighbours are listed, so longer bonds may be left out.", "The remaining notes are on the crystal's structure and ground state.", "r²SCAN puts Cu's and Ag's filled d levels too high, so such a compound's gap is typically 0.8 to 1.5 eV too narrow, and can close."], "caution": "Some of these results are doubtful; see the notes after them.", "values": {"host_band_gap_eV": 4.24, "stable_charges": null, "transition_levels": [{"charges": "0/-2", "above_valence_band_eV": null, "below_conduction_band_eV": null}, {"charges": "-2/-3", "above_valence_band_eV": 3.39, "below_conduction_band_eV": 0.85}]}, "structure": {"cell": {"a": 17.57, "b": 3.721, "c": 12.132, "beta": 110.14}, "sites": [["Ag", "4i", 0.0187, 0, 0.3801], ["Ag", "4i", 0.0597, 0, 0.1585], ["Ti", "4i", 0.2564, 0, 0.8363], ["Ti", "4i", 0.3017, 0, 0.6086], ["Ti", "4i", 0.3454, 0, 0.3821], ["Ti", "4i", 0.3853, 0, 0.1445], ["O", "4i", 0.1439, 0, 0.8436], ["O", "4i", 0.1873, 0, 0.6332], ["O", "4i", 0.229, 0, 0.4209], ["O", "4i", 0.2709, 0, 0.2057], ["O", "4i", 0.3188, 0, 0.9817], ["O", "4i", 0.3437, 0, 0.7665], ["O", "4i", 0.3881, 0, 0.5509], ["O", "4i", 0.4306, 0, 0.3354], ["O", "4i", 0.4813, 0, 0.1366]], "relaxed_in": "r²SCAN", "starting_structure": "a calculated one from the Materials Cloud three-dimensional crystals database, as copied in the data set Massive Atomic Diversity"}, "ground_state": {"method": "r²SCAN", "program": "our DFT code", "energy_above_hull_meV_per_atom": 20, "magnetic_order": "none"}, "notes_on_the_results": {"notes": ["Charges from +1 to −3 were calculated, in a supercell of 90 atoms whose images lie 10.4 Å apart. There, at one mean-value k-point, away from Γ, VASP relaxed 25 defect structures with PBEsol, and then, with r²SCAN, the best at each charge that the defect held. A relaxation stops, often at its first step in the second functional, once it is predicted to gain under 4 meV more in the first or 8 meV in the second, and that gain is counted. One that runs out of steps may have up to 50 meV left. The size correction (after Kumagai and Oba) uses a static permittivity of 14 to 24 by axis. Of three sites it is on the one that is lowest at a charge of −1, by 0.07 and 0.93 eV in PBEsol. Its other charges were started only there, and on another site its levels may differ. Of the four sites that Ti has, only three were calculated.", "At a charge of −1 it was run only without spin, between two states that have spin. So a lower state there may have been missed, and the level that skips it isn't settled.", "As the Fermi level rises through the gap, the defect's charge seems to go from 0 to −2, then −3. (0/−2) isn't settled, and came out 0.65 eV above the valence-band top and 3.59 eV below the conduction-band bottom. It takes more than one electron at once (negative U), and there the charge −1 lies 0.35 eV higher. (−2/−3) lies 3.39 eV above the valence-band top and 0.85 eV below the conduction-band bottom. No positive state was found to be stable in the gap.", "Counting from the valence-band top, the study from r²SCAN's energies, in HSE06's gap of 3.2 eV, has (+1/0) at 0.47 eV; (0/−1) at 0.88 eV; (−1/−2) at 1.47 eV. That puts (+1/0) 2.71 eV, (0/−1) 2.30 eV and (−1/−2) 1.70 eV below HSE06's conduction-band bottom.", "At a charge of −2, with three unpaired electrons and 94% of the atoms' spin on one Co, it has 6 O at 1.95 to 2.26 Å, where Ti had 6 O at 1.80 to 2.19 Å. At a charge of 0, with one unpaired electron and 43% of the atoms' spin on one Ag, it has 6 O at 1.88 to 1.96 Å, where Ti had 6 O at 1.80 to 2.19 Å. At a charge of −3, with two unpaired electrons and 71% of the atoms' spin on one Co, it has 6 O at 1.96 to 2.29 Å, where Ti had 6 O at 1.80 to 2.19 Å.", "At a charge of −3, DD-RSH-CAM leaves a force of 3.2 eV/Å, net of any in the perfect cell, on an atom, so that state might gain up to some tenths of an eV by relaxing.", "In the study in r²SCAN, the last electron at a charge of −3 is bound hardly more deeply, if at all, than one that traps itself in the perfect crystal, which gains 0.26 eV with its self-interaction avoided. So it may belong or pass to the host, and that charge may not be stable."]}, "run_times": {"this_property": ["Our DFT code, r²SCAN DFPT permittivity and Born charges with their ground state (30 atoms, 60 k-points, 80-point k-mesh for the field's response in a reduced basis): 13 min on 16 vCPUs (AMD EPYC).", "Our DFT code, RPA@r²SCAN dielectric matrix at one q-point with its ground state (30 atoms, 3 k-points, 1,553 empty bands, 150 eV screening cutoff): 57 s on 16 vCPUs (Intel Xeon).", "Our DFT code, DD-RSH-CAM single point (30 atoms, 36 k-points): 4.5 min on 16 vCPUs (Intel Xeon).", "Our DFT code, DD-RSH-CAM's screened stand-in single point with band energies (30 atoms, 36 k-points, bands at 2 k-points): 7.0 min on 16 vCPUs (AMD EPYC).", "Our DFT code, r²SCAN single point (30 atoms, 36 k-points): 19 s on 4 vCPUs (Intel Xeon).", "Our DFT code, HSE06 single point with band energies (30 atoms, 36 k-points, bands at 2 k-points): 6.9 min on 16 vCPUs (Intel Xeon).", "Our DFT code, r²SCAN single point with band energies (30 atoms, 60 k-points, bands at 4 k-points): 11 s on 16 vCPUs (Intel Xeon).", "Our DFT code, r²SCAN DFPT Γ-point phonons, permittivity and Born charges with their ground state (30 atoms, 60 k-points, 80-point k-mesh for the field's response in a reduced basis): 2.3 h on 16 vCPUs (AMD EPYC).", "pydefect, finite-size charge corrections, 43 runs: 2 to 4 s each on 4 vCPUs, summing to 1.7 min.", "Its runs, timed or not, include those on the perfect crystal, and the semilocal search for the defect's structures."]}}